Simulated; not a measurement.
{"formula": "Pb6LaO7Br", "space_group": "Cmcm", "property": "electric field gradients and quadrupole couplings", "method": {"name": "r²SCAN+rVV10", "program": "dft", "known_error": "In our tests on 74 crystals, 83 quadrupole couplings of various elements lay typically 10% from the measured ones, and within 25% four times in five, though small ones can be far off."}, "notes": ["The gradients are for atoms at rest. Vzz is the tensor's principal value of largest size. A coupling is the size of eQVzz/h, for the isotope's tabulated quadrupole moment Q (Stone, IAEA, INDC(NDS)-0833, 2021). A site's number counts its element's sites in the structure's order.", "Spin–orbit coupling is left out, which can move the gradients at and beside Pb. In our tests it moved some heavy elements' by next to nothing, and Bi's in Bi₂Se₃ by over half.", "We haven't compared a gradient at Pb1, Pb2 and Pb3 with measurement, so the known error doesn't cover it.", "The remaining notes are on the crystal's structure and ground state.", "The gap in r²SCAN+rVV10 is typically 20 to 30% too narrow, by our tests.", "With spin–orbit coupling a gap in r²SCAN+rVV10 is usually too narrow, so it needn't be nearer the real one than the gap without."], "caution": "Some of these results are doubtful; see the notes after them.", "structure": {"cell": {"a": 9.592, "b": 15.97, "c": 8.158}, "sites": [["Pb", "8f", 0, 0.2346, 0.011], ["Pb", "8g", 0.2086, 0.6044, 0.25], ["Pb", "8g", 0.2401, 0.8658, 0.25], ["La", "4a", 0, 0, 0], ["O", "4c", 0, 0.8089, 0.25], ["O", "8g", 0.1548, 0.9913, 0.25], ["O", "16h", 0.1523, 0.1331, 0.0297], ["Br", "4b", 0, 0.5, 0]], "relaxed_in": "r²SCAN+rVV10", "starting_structure": "a measured one from the Crystallography Open Database"}, "values": {"sites": {"Pb1": {"Vzz_1e21_V_per_m2": -48.2, "asymmetry": 0.29}, "Pb2": {"Vzz_1e21_V_per_m2": -33.4, "asymmetry": 0.71}, "Pb3": {"Vzz_1e21_V_per_m2": -47.2, "asymmetry": 0.46}, "La": {"Vzz_1e21_V_per_m2": 5.22, "asymmetry": 0.46, "isotope": "139La", "quadrupole_coupling_size_MHz": 26.0, "highest_NQR_line_MHz": 5.45}, "O1": {"Vzz_1e21_V_per_m2": -3.12, "asymmetry": 0.41, "isotope": "17O", "quadrupole_coupling_size_MHz": 1.93, "highest_NQR_line_MHz": 0.561}, "O2": {"Vzz_1e21_V_per_m2": -5.42, "asymmetry": 0.88, "isotope": "17O", "quadrupole_coupling_size_MHz": 3.36, "highest_NQR_line_MHz": 0.905}, "O3": {"Vzz_1e21_V_per_m2": -4.73, "asymmetry": 0.37, "isotope": "17O", "quadrupole_coupling_size_MHz": 2.93, "highest_NQR_line_MHz": 0.857}, "Br": {"Vzz_1e21_V_per_m2": -3.44, "asymmetry": 0.48, "Vzz_axis": "at 88° to its shortest bond (to Pb)", "isotope": "79Br", "quadrupole_coupling_size_MHz": 25.7, "highest_NQR_line_MHz": 13.3}}}, "ground_state": {"method": "r²SCAN+rVV10", "program": "dft", "energy_above_hull_meV_per_atom": 0, "magnetic_order": "none"}, "notes_on_the_results": {"notes": ["By Löwdin's projections, Br's p orbital along the axis of Vzz holds 1.88 electrons, and the two across it 1.80 each on average. These counts move charge from anions to cations, so they compare only between sites with like neighbours, and to about 0.03 electron. In our tests an imbalance of under 0.2 electron followed the gradient poorly.", "Where the asymmetry is near 1, Vzz's sign and axis say little.", "The remaining notes are on the crystal's structure and ground state.", "The ground state's band edges weren't searched for again with spin–orbit coupling, so its gap with that may be too wide."]}, "run_times": {"this_property": ["r²SCAN+rVV10 single point with electric field gradients (30 atoms, 72 k-points): 21 s on 16 vCPUs (AMD EPYC).", "r²SCAN+rVV10 single point (30 atoms, 72 k-points): 28 s on 16 vCPUs (AMD EPYC).", "Together these used 13 vCPU-minutes."]}}